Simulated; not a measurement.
{"formula": "Co2(SeO3)F2", "space_group": "Pnma", "property": "infrared spectrum", "method": {"name": "r²SCAN+U (U = 2.3 eV on Co), from the harmonic vibrations at Γ and the Born charges, with those charges from Berry phases, and with the electronic permittivity in HSE06", "program": "dft", "known_error": "In our tests of r²SCAN on 200 measured infrared and Raman lines of 41 crystals, half of the frequencies were within 1.6% and nine in ten within 7%, soft ones worst, but no intensity was compared with a measurement; none of those tests was on a magnet."}, "notes": ["In our tests HSE06's electronic permittivity was 5% below the measured one in MnO, and 7 to 25% below PBEsol+U's in four oxides.", "By symmetry, the optical modes are 13Ag + 11B1g + 13B2g + 11B3g, seen in Raman spectra alone; 12B1u + 10B2u + 12B3u, seen in infrared spectra alone; and 11Au, seen in neither.", "Only a few kinds of bond are examined in naming a mode's motion, so it may also stretch others.", "The lines are at their harmonic, transverse frequencies. Stability away from Γ wasn't calculated. Intensities are areas, averaged over directions and for a mole of the formula as it's written. A relative one has the largest as 100, and is null where symmetry forbids the line. Brackets give the direction of the field that is absorbed. Only the main shares of the kinetic energy are given.", "The remaining notes are on the crystal's structure and ground state.", "In our tests on oxides, the gap in r²SCAN with a U missed measured ones by 0.5 eV on average, and was about as often too wide as too narrow.", "r²SCAN+U can choose the wrong magnetic order, or give one to a crystal that really has none."], "structure": {"cell": {"a": 7.299, "b": 10, "c": 5.337}, "sites": [["Co", "8d", 0.0927, 0.0651, 0.2469], ["Se", "4c", 0.3162, 0.25, 0.6476], ["O", "4c", 0.164, 0.25, 0.3964], ["O", "8d", 0.0423, 0.6204, 0.0742], ["F", "8d", 0.1584, 0.5456, 0.5739]], "relaxed_in": "r²SCAN+U (U = 2.3 eV on Co)", "starting_structure": "a measured one from the Crystallography Open Database"}, "values": {"infrared_active_lines": 34, "strongest_line_cm-1": 694, "its_intensity_km_per_mol": 796, "total_intensity_km_per_mol": 3197, "highest_polar_longitudinal_frequency_cm-1": 816, "lines": [{"frequency_cm-1": 74, "symmetry": "Au", "relative_intensity": null, "raman_active": false, "kinetic_energy": "Co 57%, Se 20%"}, {"frequency_cm-1": 91, "symmetry": "B2u (∥ b)", "relative_intensity": 0, "raman_active": false, "kinetic_energy": "Co 71%, F 22%"}, {"frequency_cm-1": 104, "symmetry": "B1u (∥ c)", "relative_intensity": 0, "raman_active": false, "kinetic_energy": "Se 38%, O 33%, F 19%", "motion": "shifts SeO₃ groups"}, {"frequency_cm-1": 108, "symmetry": "Ag", "relative_intensity": null, "raman_active": true, "kinetic_energy": "Se 68%, O 20%", "motion": "shifts SeO₃ groups"}, {"frequency_cm-1": 115, "symmetry": "B2g", "relative_intensity": null, "raman_active": true, "kinetic_energy": "Se 60%, O 27%", "motion": "shifts SeO₃ groups"}, {"frequency_cm-1": 117, "symmetry": "B3u (∥ a)", "relative_intensity": 0, "raman_active": false, "kinetic_energy": "Co 42%, O 26%, Se 26%"}, {"frequency_cm-1": 122, "symmetry": "B3g", "relative_intensity": null, "raman_active": true, "kinetic_energy": "Co 64%"}, {"frequency_cm-1": 126, "symmetry": "B1g", "relative_intensity": null, "raman_active": true, "kinetic_energy": "Co 56%, F 27%, O 17%"}, {"frequency_cm-1": 131, "symmetry": "B3u (∥ a)", "relative_intensity": 0, "raman_active": false, "kinetic_energy": "Se 35%, Co 34%, O 17%"}, {"frequency_cm-1": 131, "symmetry": "Ag", "relative_intensity": null, "raman_active": true, "kinetic_energy": "Se 41%, O 37%, Co 15%", "motion": "shifts SeO₃ groups"}, {"frequency_cm-1": 132, "symmetry": "Au", "relative_intensity": null, "raman_active": false, "kinetic_energy": "Co 52%, Se 19%, F 15%"}, {"frequency_cm-1": 136, "symmetry": "B2g", "relative_intensity": null, "raman_active": true, "kinetic_energy": "Se 38%, O 26%, F 24%", "motion": "shifts SeO₃ groups"}, {"frequency_cm-1": 143, "symmetry": "B2u (∥ b)", "relative_intensity": 0, "raman_active": false, "kinetic_energy": "Co 64%, O 20%"}, {"frequency_cm-1": 144, "symmetry": "Au", "relative_intensity": null, "raman_active": false, "kinetic_energy": "Co 42%, O 28%, F 19%"}, {"frequency_cm-1": 147, "symmetry": "B1u (∥ c)", "relative_intensity": 0, "raman_active": false, "kinetic_energy": "Co 38%, Se 23%, F 20%"}, {"frequency_cm-1": 148, "symmetry": "B3g", "relative_intensity": null, "raman_active": true, "kinetic_energy": "F 52%, Se 23%, O 16%"}, {"frequency_cm-1": 148, "symmetry": "Ag", "relative_intensity": null, "raman_active": true, "kinetic_energy": "Co 62%, F 31%"}, {"frequency_cm-1": 165, "symmetry": "B2g", "relative_intensity": null, "raman_active": true, "kinetic_energy": "Co 41%, O 34%, F 19%"}, {"frequency_cm-1": 167, "symmetry": "B3u (∥ a)", "relative_intensity": 1, "raman_active": false, "kinetic_energy": "F 50%, Co 25%"}, {"frequency_cm-1": 167, "symmetry": "B1g", "relative_intensity": null, "raman_active": true, "kinetic_energy": "Co 83%"}, {"frequency_cm-1": 172, "symmetry": "Ag", "relative_intensity": null, "raman_active": true, "kinetic_energy": "Co 45%, F 32%"}, {"frequency_cm-1": 174, "symmetry": "B1g", "relative_intensity": null, "raman_active": true, "kinetic_energy": "F 62%, Co 35%"}, {"frequency_cm-1": 181, "symmetry": "Au", "relative_intensity": null, "raman_active": false, "kinetic_energy": "F 55%, Se 17%"}, {"frequency_cm-1": 181, "symmetry": "B3u (∥ a)", "relative_intensity": 9, "raman_active": false, "kinetic_energy": "O 39%, Co 33%, Se 19%"}, {"frequency_cm-1": 182, "symmetry": "B3g", "relative_intensity": null, "raman_active": true, "kinetic_energy": "Co 52%, Se 20%"}, {"frequency_cm-1": 188, "symmetry": "B2g", "relative_intensity": null, "raman_active": true, "kinetic_energy": "F 53%, Co 35%"}, {"frequency_cm-1": 189, "symmetry": "B1g", "relative_intensity": null, "raman_active": true, "kinetic_energy": "Se 56%, Co 29%", "motion": "shifts SeO₃ groups"}, {"frequency_cm-1": 190, "symmetry": "B2u (∥ b)", "relative_intensity": 4, "raman_active": false, "kinetic_energy": "F 63%, Se 21%"}, {"frequency_cm-1": 195, "symmetry": "Ag", "relative_intensity": null, "raman_active": true, "kinetic_energy": "F 46%, Co 32%, O 22%"}, {"frequency_cm-1": 199, "symmetry": "B1u (∥ c)", "relative_intensity": 0, "raman_active": false, "kinetic_energy": "F 44%, Co 28%, Se 18%"}, {"frequency_cm-1": 216, "symmetry": "B1g", "relative_intensity": null, "raman_active": true, "kinetic_energy": "Co 41%, Se 22%, F 22%"}, {"frequency_cm-1": 222, "symmetry": "Ag", "relative_intensity": null, "raman_active": true, "kinetic_energy": "Co 64%, O 17%, Se 16%"}, {"frequency_cm-1": 225, "symmetry": "B1u (∥ c)", "relative_intensity": 5, "raman_active": false, "kinetic_energy": "Co 47%, O 30%"}, {"frequency_cm-1": 230, "symmetry": "B1u (∥ c)", "relative_intensity": 0, "raman_active": false, "kinetic_energy": "Co 54%, O 20%, Se 17%"}, {"frequency_cm-1": 232, "symmetry": "B2u (∥ b)", "relative_intensity": 30, "raman_active": false, "kinetic_energy": "O 42%, Co 36%, F 18%"}, {"frequency_cm-1": 234, "symmetry": "B3g", "relative_intensity": null, "raman_active": true, "kinetic_energy": "Co 40%, O 32%, F 27%"}, {"frequency_cm-1": 239, "symmetry": "B2g", "relative_intensity": null, "raman_active": true, "kinetic_energy": "Co 63%, O 24%"}, {"frequency_cm-1": 241, "symmetry": "Ag", "relative_intensity": null, "raman_active": true, "kinetic_energy": "F 41%, O 29%, Co 25%"}, {"frequency_cm-1": 245, "symmetry": "B2u (∥ b)", "relative_intensity": 3, "raman_active": false, "kinetic_energy": "O 41%, Co 31%, Se 20%"}, {"frequency_cm-1": 247, "symmetry": "Au", "relative_intensity": null, "raman_active": false, "kinetic_energy": "F 36%, O 36%, Co 27%"}, {"frequency_cm-1": 248, "symmetry": "B3g", "relative_intensity": null, "raman_active": true, "kinetic_energy": "Co 39%, O 28%, F 23%"}, {"frequency_cm-1": 255, "symmetry": "B2g", "relative_intensity": null, "raman_active": true, "kinetic_energy": "Co 31%, F 31%, O 30%"}, {"frequency_cm-1": 255, "symmetry": "B1g", "relative_intensity": null, "raman_active": true, "kinetic_energy": "F 62%, O 35%", "motion": "stretches Co–F"}, {"frequency_cm-1": 256, "symmetry": "B3u (∥ a)", "relative_intensity": 0, "raman_active": false, "kinetic_energy": "Co 49%, O 27%, Se 16%"}, {"frequency_cm-1": 275, "symmetry": "Au", "relative_intensity": null, "raman_active": false, "kinetic_energy": "Co 61%, O 30%"}, {"frequency_cm-1": 277, "symmetry": "B1g", "relative_intensity": null, "raman_active": true, "kinetic_energy": "O 50%, Co 35%"}, {"frequency_cm-1": 278, "symmetry": "B3g", "relative_intensity": null, "raman_active": true, "kinetic_energy": "Co 62%, O 17%, Se 16%"}, {"frequency_cm-1": 283, "symmetry": "B3u (∥ a)", "relative_intensity": 0, "raman_active": false, "kinetic_energy": "F 38%, Co 30%, Se 18%"}, {"frequency_cm-1": 287, "symmetry": "B2g", "relative_intensity": null, "raman_active": true, "kinetic_energy": "Co 62%, Se 17%"}, {"frequency_cm-1": 290, "symmetry": "Ag", "relative_intensity": null, "raman_active": true, "kinetic_energy": "F 48%, Co 29%", "motion": "stretches Co–F"}, {"frequency_cm-1": 299, "symmetry": "B1u (∥ c)", "relative_intensity": 2, "raman_active": false, "kinetic_energy": "Co 41%, O 27%, F 20%"}, {"frequency_cm-1": 304, "symmetry": "B2g", "relative_intensity": null, "raman_active": true, "kinetic_energy": "F 51%, Co 38%", "motion": "stretches Co–F"}, {"frequency_cm-1": 308, "symmetry": "B3g", "relative_intensity": null, "raman_active": true, "kinetic_energy": "F 64%, Co 22%", "motion": "stretches Co–F"}, {"frequency_cm-1": 309, "symmetry": "B1u (∥ c)", "relative_intensity": 30, "raman_active": false, "kinetic_energy": "F 66%, Co 18%", "motion": "stretches Co–F"}, {"frequency_cm-1": 313, "symmetry": "B2u (∥ b)", "relative_intensity": 7, "raman_active": false, "kinetic_energy": "F 73%, Co 15%", "motion": "stretches Co–F"}, {"frequency_cm-1": 316, "symmetry": "Au", "relative_intensity": null, "raman_active": false, "kinetic_energy": "F 59%, O 25%", "motion": "stretches Co–F"}, {"frequency_cm-1": 322, "symmetry": "Au", "relative_intensity": null, "raman_active": false, "kinetic_energy": "F 74%, Co 19%", "motion": "stretches Co–F"}, {"frequency_cm-1": 332, "symmetry": "B3u (∥ a)", "relative_intensity": 12, "raman_active": false, "kinetic_energy": "F 56%, Co 22%, O 17%", "motion": "stretches Co–F"}, {"frequency_cm-1": 338, "symmetry": "B1u (∥ c)", "relative_intensity": 10, "raman_active": false, "kinetic_energy": "F 68%", "motion": "stretches Co–F"}, {"frequency_cm-1": 354, "symmetry": "B3g", "relative_intensity": null, "raman_active": true, "kinetic_energy": "O 76%, F 18%", "motion": "turns SeO₃ groups"}, {"frequency_cm-1": 358, "symmetry": "B3u (∥ a)", "relative_intensity": 28, "raman_active": false, "kinetic_energy": "F 69%, O 17%", "motion": "stretches Co–F"}, {"frequency_cm-1": 366, "symmetry": "B1g", "relative_intensity": null, "raman_active": true, "kinetic_energy": "O 80%", "motion": "turns SeO₃ groups"}, {"frequency_cm-1": 368, "symmetry": "B2u (∥ b)", "relative_intensity": 0, "raman_active": false, "kinetic_energy": "F 65%, Co 20%, O 15%", "motion": "stretches Co–F"}, {"frequency_cm-1": 372, "symmetry": "B2g", "relative_intensity": null, "raman_active": true, "kinetic_energy": "O 72%, F 17%", "motion": "bends SeO₃ groups"}, {"frequency_cm-1": 373, "symmetry": "Ag", "relative_intensity": null, "raman_active": true, "kinetic_energy": "O 72%", "motion": "bends SeO₃ groups"}, {"frequency_cm-1": 383, "symmetry": "B1u (∥ c)", "relative_intensity": 4, "raman_active": false, "kinetic_energy": "O 62%, F 22%", "motion": "bends SeO₃ groups"}, {"frequency_cm-1": 390, "symmetry": "B3u (∥ a)", "relative_intensity": 4, "raman_active": false, "kinetic_energy": "O 58%, F 31%", "motion": "bends SeO₃ groups"}, {"frequency_cm-1": 402, "symmetry": "B2u (∥ b)", "relative_intensity": 21, "raman_active": false, "kinetic_energy": "O 72%, F 15%", "motion": "turns SeO₃ groups"}, {"frequency_cm-1": 414, "symmetry": "B3g", "relative_intensity": null, "raman_active": true, "kinetic_energy": "F 60%, O 34%", "motion": "stretches Co–F"}, {"frequency_cm-1": 417, "symmetry": "B2g", "relative_intensity": null, "raman_active": true, "kinetic_energy": "F 85%", "motion": "stretches Co–F"}, {"frequency_cm-1": 420, "symmetry": "B1g", "relative_intensity": null, "raman_active": true, "kinetic_energy": "F 89%", "motion": "stretches Co–F"}, {"frequency_cm-1": 422, "symmetry": "Ag", "relative_intensity": null, "raman_active": true, "kinetic_energy": "F 82%", "motion": "stretches Co–F"}, {"frequency_cm-1": 430, "symmetry": "Au", "relative_intensity": null, "raman_active": false, "kinetic_energy": "O 68%, F 22%", "motion": "turns SeO₃ groups"}, {"frequency_cm-1": 482, "symmetry": "Au", "relative_intensity": null, "raman_active": false, "kinetic_energy": "O 87%", "motion": "bends SeO₃ groups"}, {"frequency_cm-1": 491, "symmetry": "B3g", "relative_intensity": null, "raman_active": true, "kinetic_energy": "O 73%, F 23%", "motion": "bends SeO₃ groups"}, {"frequency_cm-1": 493, "symmetry": "B1g", "relative_intensity": null, "raman_active": true, "kinetic_energy": "O 95%", "motion": "bends SeO₃ groups"}, {"frequency_cm-1": 493, "symmetry": "B2u (∥ b)", "relative_intensity": 2, "raman_active": false, "kinetic_energy": "O 90%", "motion": "bends SeO₃ groups"}, {"frequency_cm-1": 503, "symmetry": "Ag", "relative_intensity": null, "raman_active": true, "kinetic_energy": "O 89%", "motion": "bends SeO₃ groups"}, {"frequency_cm-1": 517, "symmetry": "B2g", "relative_intensity": null, "raman_active": true, "kinetic_energy": "O 83%", "motion": "bends SeO₃ groups"}, {"frequency_cm-1": 529, "symmetry": "B3u (∥ a)", "relative_intensity": 18, "raman_active": false, "kinetic_energy": "O 86%", "motion": "bends SeO₃ groups"}, {"frequency_cm-1": 530, "symmetry": "B1u (∥ c)", "relative_intensity": 17, "raman_active": false, "kinetic_energy": "O 88%", "motion": "bends SeO₃ groups"}, {"frequency_cm-1": 641, "symmetry": "B3u (∥ a)", "relative_intensity": 56, "raman_active": false, "kinetic_energy": "O 82%, Se 16%", "motion": "stretches Se–O antisymmetrically"}, {"frequency_cm-1": 645, "symmetry": "Ag", "relative_intensity": null, "raman_active": true, "kinetic_energy": "O 84%, Se 16%", "motion": "stretches Se–O antisymmetrically"}, {"frequency_cm-1": 669, "symmetry": "B1u (∥ c)", "relative_intensity": 16, "raman_active": false, "kinetic_energy": "O 82%, Se 17%", "motion": "stretches Se–O antisymmetrically"}, {"frequency_cm-1": 688, "symmetry": "Au", "relative_intensity": null, "raman_active": false, "kinetic_energy": "O 81%, Se 19%", "motion": "stretches Se–O antisymmetrically"}, {"frequency_cm-1": 693, "symmetry": "B2g", "relative_intensity": null, "raman_active": true, "kinetic_energy": "O 82%", "motion": "stretches Se–O"}, {"frequency_cm-1": 694, "symmetry": "B2u (∥ b)", "relative_intensity": 100, "raman_active": false, "kinetic_energy": "O 81%, Se 19%", "motion": "stretches Se–O antisymmetrically"}, {"frequency_cm-1": 772, "symmetry": "B3g", "relative_intensity": null, "raman_active": true, "kinetic_energy": "O 84%", "motion": "stretches Se–O antisymmetrically"}, {"frequency_cm-1": 796, "symmetry": "B3u (∥ a)", "relative_intensity": 13, "raman_active": false, "kinetic_energy": "O 89%", "motion": "stretches Se–O symmetrically"}, {"frequency_cm-1": 797, "symmetry": "B1u (∥ c)", "relative_intensity": 7, "raman_active": false, "kinetic_energy": "O 88%", "motion": "stretches Se–O symmetrically"}, {"frequency_cm-1": 811, "symmetry": "B1g", "relative_intensity": null, "raman_active": true, "kinetic_energy": "O 84%, Se 15%", "motion": "stretches Se–O antisymmetrically"}, {"frequency_cm-1": 820, "symmetry": "Ag", "relative_intensity": null, "raman_active": true, "kinetic_energy": "O 91%", "motion": "stretches Se–O symmetrically"}, {"frequency_cm-1": 831, "symmetry": "B2g", "relative_intensity": null, "raman_active": true, "kinetic_energy": "O 89%", "motion": "stretches Se–O"}]}, "ground_state": {"method": "r²SCAN+U", "program": "dft", "energy_above_hull_meV_per_atom": 0, "magnetic_order": "antiferromagnetic"}, "notes_on_the_results": {"notes": ["The Born charges, as means over directions and each element's atoms, are 2.32 for Co, 2.76 for Se, −1.64 for O and −1.24 for F. A line's dipole needn't follow from the mean Born charges, since their principal values run from 1.69 to 3.35 for Se, from −2.79 to −0.80 for O and from −1.48 to −0.89 for F."]}, "run_times": {"this_property": ["r²SCAN+U finite-difference Γ-point phonons with their ground state (32 atoms, 36 k-points, spin-polarised): 94 min on 16 vCPUs (AMD EPYC).", "r²SCAN+U single point with Berry-phase polarisation, 27 runs (32 atoms, 60 k-points, spin-polarised): 3.9 to 9.0 min each on 16 vCPUs (AMD EPYC), summing to 2.5 h.", "HSE06 single point (32 atoms, 8 k-points, spin-polarised): 6.7 min on 16 vCPUs (AMD EPYC).", "HSE06 DFPT permittivity and Born charges with their ground state (32 atoms, 8 k-points, spin-polarised): 35 min on 32 vCPUs (AMD EPYC).", "Together these used 85 vCPU-hours."]}}